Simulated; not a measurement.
{"formula": "TiCrAs", "space_group": "P-62m", "property": "a calculation that gave no result", "of": {"calculation": "the vibrations' shifts with pressure"}, "method": {"name": "the vibrations' shifts with pressure, for the crystal as relaxed in r²SCAN", "program": "dft"}, "notes": ["The remaining notes are on the crystal's structure and ground state.", "r²SCAN puts the magnetic metals Cr, Fe and Co too low in energy beside many of their compounds, so one that has been made can seem unstable, most of all where that element is among its competing phases.", "r²SCAN can give a metal moments that are too large, or that the real one lacks, and can choose the wrong order.", "r²SCAN's large moments on Cr made several metals' volumes over 5% too large in our tests."], "caution": "Some of these results are doubtful; see the notes after them.", "structure": {"cell": {"a": 6.491, "c": 3.683}, "sites": [["Ti", "3f", 0.415, 0, 0], ["Cr", "3g", 0.7517, 0, 0.5], ["As", "1a", 0, 0, 0], ["As", "2d", "1/3", "2/3", 0.5]], "relaxed_in": "r²SCAN", "starting_structure": "a calculated one from the Materials Project"}, "ground_state": {"method": "r²SCAN", "program": "dft", "energy_above_hull_meV_per_atom": 82, "magnetic_order": "ferrimagnetic"}, "notes_on_the_results": {"notes": ["No shifts with pressure are given, since the cell's shape doesn't follow smoothly."]}, "run_times": {"this_calculation": ["r²SCAN relaxation in a fixed cell, 7 runs (9 atoms, 896 k-points, spin-polarised): from 26 s (2 steps) to 42 s (4 steps) on 16 vCPUs (AMD EPYC), summing to 4.0 min."]}}